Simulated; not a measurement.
{"formula": "BaSnS2", "space_group": "P2_1/c", "property": "effective masses", "method": {"name": "r²SCAN+rVV10 without spin–orbit coupling or phonons, as the bare bands' conductivity masses, averaged over each edge's carriers at 300 K", "program": "The DFT code and BoltzTraP2 26.3.1", "known_error": "In our tests against HSE06 with spin–orbit coupling, r²SCAN's mean masses were 8% off for the electrons of 12 semiconductors and 13% off for the holes of nine, which were mostly too light."}, "notes": ["A carrier's mass is the harmonic mean over directions.", "The distance to the next band is the least at one k-point, among the states within 0.1 eV of the edge.", "Spin–orbit coupling on its heavy atoms can change the masses markedly.", "Coordinates of k are in the reciprocal axes of the conventional cell.", "The remaining notes are on the crystal's structure and ground state.", "The gap in r²SCAN+rVV10 is typically 20 to 30% too narrow, by our tests."], "structure": {"cell": {"a": 6.102, "b": 12.155, "c": 6.262, "beta": 97.26}, "sites": [["Ba", "4e", 0.063, 0.1188, 0.2594], ["Sn", "4e", 0.4527, 0.6317, 0.6979], ["S", "4e", 0.1311, 0.125, 0.7669], ["S", "4e", 0.4221, 0.6605, 0.1061]], "relaxed_in": "r²SCAN+rVV10", "starting_structure": "a measured one from the Crystallography Open Database"}, "values": {"electron_mass_mₑ": 0.71, "electron_masses_by_direction_mₑ": {"along b": 0.35, "at 13° from the normal to the ab plane": 1.3, "at 13° from a": 1.8}, "electron_density_of_states_mass_mₑ": 1.1, "effective_density_of_conduction_states_at_300_K_per_cm3": 2.7e+19, "conduction_bottom_at": "zone-boundary point k = (0.5, 0, 0)", "distance_to_the_next_conduction_band_eV": 0.21, "hole_mass_mₑ": 0.59, "hole_masses_by_direction_mₑ": {"at 15° from a": 0.53, "along b": 0.56, "at 15° from the normal to the ab plane": 0.71}, "hole_density_of_states_mass_mₑ": 0.87, "effective_density_of_valence_states_at_300_K_per_cm3": 2e+19, "valence_top_at": "near k = (0.46, 0, −0.36)", "distance_to_the_next_valence_band_eV": 0.05}, "ground_state": {"method": "r²SCAN+rVV10", "program": "dft", "energy_above_hull_meV_per_atom": 0, "magnetic_order": "none"}, "run_times": {"this_property": ["r²SCAN+rVV10 single point with band energies, 6 runs (16 atoms, 20 k-points): from 9 s (bands at 44 k-points) to 29 s (bands at 320 k-points) on 16 vCPUs (AMD EPYC), summing to 2.0 min.", "r²SCAN+rVV10 single point with band energies (16 atoms, 20 k-points, bands at 1 k-point): 7 s on 4 vCPUs (AMD EPYC).", "BoltzTraP2, band interpolation and Boltzmann transport (16 atoms, 7 bands, 795 irreducible k-points): 28 s on 4 vCPUs (Intel Xeon).", "Together these used 35 vCPU-minutes."]}}